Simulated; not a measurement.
{"formula": "Ca3CuAl3Ge2", "space_group": "P-62m", "property": "relaxed structure and formation energy", "method": {"name": "r²SCAN", "program": "dft", "known_error": "On alloys and other crystals with few anions or none in our tests, it missed measured formation enthalpies by 0.05 eV per atom and volumes by 1.5% on average. Its competing phases and elements may have used any of our builds. Put on one zero, their energies agreed within 0.13 meV per atom in nine of ten, but about one magnetic run in fifty ended in another state."}, "notes": ["A learned potential took the relaxation's first steps, and DFT finished it. No distortion of lower symmetry was looked for, except any that an order of spins or orbitals brings, so the crystal may be unstable against one.", "The hull is built from a list of measured and predicted phases of these elements, in the same method. Most of those were relaxed by a learned potential and then loosely by DFT, which in a few left the potential's cell as it was.", "In our tests the cohesive energies of 22 transition metals missed by 0.4 eV per atom on average, and a compound carries its elements' errors in proportion.", "The states at the Fermi level are averaged over about 0.1 eV.", "The formation energy is relative to fcc Ca, fcc Cu, fcc Al and diamond Ge.", "Our list of phases has no other structure of this formula, so none was compared."], "structure": {"cell": {"a": 6.959, "c": 4.341}, "sites": [["Ca", "3f", 0.4199, 0, 0], ["Cu", "1a", 0, 0, 0], ["Al", "3g", 0.7678, 0, 0.5], ["Ge", "2d", "1/3", "2/3", 0.5]], "relaxed_in": "r²SCAN", "before_relaxation": {"source": "a calculated one from the Alexandria database", "space_group": "P-62m", "cell": {"a": 7.015, "c": 4.358}, "sites": [["Ca", "3f", 0.4197, 0, 0], ["Cu", "1a", 0, 0, 0], ["Al", "3g", 0.7676, 0, 0.5], ["Ge", "2d", "1/3", "2/3", 0.5]]}}, "values": {"formation_energy_eV_per_atom": -0.531, "energy_above_hull_meV_per_atom": 7, "cohesive_energy_eV_per_atom": 3.72, "band_gap_eV": 0.0, "states_at_fermi_level_per_eV_per_atom": 0.19, "unenhanced_sommerfeld_coefficient_mJ_per_K2_per_mol_of_atoms": 0.45, "density_g_per_cm3": 3.74, "volume_Å3_per_atom": 20.23, "magnetic_order": "none", "dimensions_of_bonding": 3, "is_polar": false, "nearest_neighbours_Å": {"Cu–Al": 2.71, "Al–Ge": 2.74, "Ca–Cu": 2.92}, "neighbours": {"Ca": "1 Cu at 2.92 Å, 4 Ge at 3.01 Å, 6 Al (2 at 3.25 and 4 at 3.34 Å) and 4 Ca at 3.61 Å", "Cu": "6 Al at 2.71 Å and 3 Ca at 2.92 Å", "Al": "2 Cu at 2.71 Å, 2 Ge at 2.74 Å, 2 Al at 2.80 Å and 6 Ca (2 at 3.25 and 4 at 3.34 Å)", "Ge": "3 Al at 2.74 Å and 6 Ca at 3.01 Å"}, "lowest_mixture_of_other_formulas": [{"formula": "Ca3Al2Ge2", "space_group": "Immm", "share_of_atoms": 0.536, "formation_energy_eV_per_atom": -0.608, "structure_is_from": "the Materials Project"}, {"formula": "Ca10Al6Ge9", "space_group": "R-3m", "share_of_atoms": 0.192, "formation_energy_eV_per_atom": -0.635, "structure_is_from": "the Materials Project"}, {"formula": "CaCu6Al5", "space_group": "Fddd", "share_of_atoms": 0.172, "formation_energy_eV_per_atom": -0.342, "structure_is_by_analogy": true}, {"formula": "CaCu2Al5", "space_group": "Immm", "share_of_atoms": 0.1, "formation_energy_eV_per_atom": -0.323, "structure_is_from": "Alexandria"}], "energy_above_that_mixture_meV_per_atom": 7}, "notes_on_the_results": {"notes": ["No moments survive from a start with parallel spins.", "Its electrons could fill whole bands, but these overlap the next by at least 0.91 eV."]}, "run_times": {"relaxation_and_ground_state": ["The learned potential PET-MAD, first guess at the structure, which DFT may not use (9 atoms): 12 s on 4 vCPUs (AMD EPYC).", "r²SCAN single point, 4 runs (9 atoms): from 8 s (200 k-points, light settings) to 17 s (588 k-points) on 4 vCPUs (AMD EPYC), summing to 54 s.", "r²SCAN relaxation (9 atoms, 243 k-points, 5 steps): 23 s on 4 vCPUs (AMD EPYC).", "r²SCAN single point with band energies (9 atoms, 324 k-points, bands at 130 k-points): 8 s on 16 vCPUs (AMD EPYC).", "Together these used 8.1 vCPU-minutes."]}}